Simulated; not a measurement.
{"formula": "Y8CoCu2", "space_group": "C2/m", "property": "electric field gradients and quadrupole couplings", "method": {"name": "r²SCAN", "program": "dft", "known_error": "In our tests on 74 crystals, none a known magnet or with a U, 83 quadrupole couplings lay typically 10% from the measured ones, but small ones can be far off, and in four salts with nearly degenerate d orbitals Fe's Mössbauer splittings were mostly 1.6 to 3 times too large."}, "notes": ["The gradients are for atoms at rest. Vzz is the tensor's principal value of largest size. A coupling is the size of eQVzz/h, for the isotope's tabulated quadrupole moment Q (Stone, IAEA, INDC(NDS)-0833, 2021). A site's number counts its element's sites in the structure's order.", "The gradients are those of the magnetic state, whose order, uneven filling of the orbitals or slight distortion can give a site a gradient or an asymmetry that the structure's symmetry forbids. Where it makes a site's atoms differ, the largest is given. An NQR line leaves out the hyperfine field of that order, which would split it.", "The remaining notes are on the crystal's structure and ground state.", "r²SCAN puts the magnetic metals Cr, Fe and Co too low in energy beside many of their compounds, so one that has been made can seem unstable, most of all where that element is among its competing phases.", "r²SCAN can give a metal moments that are too large, or that the real one lacks, and can choose the wrong order."], "caution": "Some of these results are doubtful; see the notes after them.", "values": {"sites": {"Y1": {"Vzz_1e21_V_per_m2": -3.23, "asymmetry": 0.08}, "Y2": {"Vzz_1e21_V_per_m2": -4.49, "asymmetry": 0.05}, "Y3": {"Vzz_1e21_V_per_m2": 2.58, "asymmetry": 0.7}, "Y4": {"Vzz_1e21_V_per_m2": 1.62, "asymmetry": 0.61}, "Co": {"Vzz_1e21_V_per_m2": 2.08, "asymmetry": 0.69, "isotope": "59Co", "quadrupole_coupling_size_MHz": 21.1, "highest_NQR_line_MHz": 4.29}, "Cu": {"Vzz_1e21_V_per_m2": -4.09, "asymmetry": 0.54, "Vzz_axis": "along b", "isotope": "63Cu", "quadrupole_coupling_size_MHz": 21.8, "highest_NQR_line_MHz": 11.4}}}, "structure": {"cell": {"a": 17.409, "b": 5.124, "c": 6.684, "beta": 107.33}, "sites": [["Y", "4i", 0.0903, 0, 0.4426], ["Y", "4i", 0.1681, 0, 0.9771], ["Y", "4i", 0.3021, 0, 0.6747], ["Y", "4i", 0.4664, 0, 0.205], ["Co", "2a", 0, 0, 0], ["Cu", "4i", 0.3159, 0, 0.2771]], "relaxed_in": "r²SCAN", "starting_structure": "a calculated one from the Alexandria database"}, "ground_state": {"method": "r²SCAN", "program": "dft", "energy_above_hull_meV_per_atom": 31, "magnetic_order": "ferromagnetic"}, "notes_on_the_results": {"notes": ["By Löwdin's projections, Cu's d orbitals hold 9.66 electrons, and dxy + dx²−y² − (dxz + dyz)/2 − dz² is +0.01, with z along the axis of Vzz. These counts move charge from anions to cations, so they compare only between sites with like neighbours, and to about 0.03 electron. A positive imbalance makes Vzz more positive, but uneven p orbitals, which aren't counted, often outweigh it.", "At Y1, Y2, Y3, Y4 and Co, a coarser mesh of k-points may change the gradient by up to a quarter, or by 0.04 × 10²¹ V/m² where it is small."]}, "run_times": {"this_property": ["r²SCAN single point with electric field gradients, 2 runs (11 atoms, spin-polarised): 66 s (320 k-points) and 2.6 min (768 k-points) on 16 vCPUs (AMD EPYC).", "r²SCAN single point (11 atoms, 384 k-points, spin-polarised): 1.7 min on 16 vCPUs (AMD EPYC).", "Together these used 86 vCPU-minutes."]}}